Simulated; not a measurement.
{"formula": "Rb2PtAs2", "space_group": "Cmcm", "property": "phonon spectrum", "method": {"name": "harmonic phonons by finite displacements in r²SCAN+rVV10", "program": "The DFT code for the forces and phonopy 4.13 for the interpolation, with our own scripts for the force constants and sums", "known_error": "In our tests of r²SCAN on insulators without moments, the highest optical frequency at Γ, without any longitudinal shift, was typically 1.3% from the measured one (91 crystals) and the entropy at 298 K 1.2% (62), with nine in ten within about 6 and 4%, but one soft polar mode was 30% too low."}, "notes": ["The force constants are from frozen waves at 6 distinct wavevectors, on a superlattice that is at least 12 Å across.", "The LO–TO splitting is from Born charges and ε∞ found by perturbation theory with r²SCAN.", "The sums over the modes are given whether or not the crystal survives to each temperature, and leave out anharmonicity and thermal expansion.", "An instability between the calculated wavevectors could be missed, as could a weak one to a uniform strain.", "The Debye temperature is that of a Debye spectrum with the same mean frequency, and can lie far from the usual one, which rests on the sound waves.", "The dispersion's lines are in the reciprocal axes of the conventional cell, and run from Γ up to the wave that doubles the primitive cell. A point with * is interpolated, which is least sure for the lowest branches, and can make a real mode imaginary. At ζ = 0 the longitudinal modes have their shift for that direction.", "Wavevectors q are in the reciprocal axes of the conventional cell. After ≡ comes the shortest equivalent one.", "The values leave out spin–orbit coupling."], "caution": "The crystal's structure or ground state is in some doubt; see the notes after the results.", "values": {"has_imaginary_modes": false, "highest_frequency_cm-1": 293, "optical_frequencies_at_gamma_cm-1": [33, 46, 53, 56, 58, 66, 67, 68, 70, 72, 77, 80, 87, 90, 90, 97, 108, 129, 137, 145, 152, 163, 180, 188, 209, 275, 292], "frequencies_at_zone_boundary_cm-1": {"q = (1, 0, 0) ≡ (0, 1, 0)": [25, 27, 33, 38, 39, 43, 51, 55, 65, 68, 70, 71, 72, 77, 86, 87, 89, 94, 103, 106, 133, 139, 145, 155, 162, 180, 188, 210, 281, 292], "q = (1/2, 1/2, 0)": [26, 29, 30, 35, 40, 50, 58, 66, 66, 69, 70, 71, 73, 77, 83, 88, 91, 96, 103, 106, 140, 141, 146, 154, 162, 182, 190, 209, 277, 293], "q = (0, 0, 1/2)": [27, 27, 44, 44, 47, 47, 54, 54, 65, 65, 67, 67, 75, 75, 78, 78, 87, 87, 101, 101, 134, 134, 160, 160, 166, 166, 198, 198, 284, 284], "q = (1, 0, 1/2) ≡ (0, 1, 1/2)": [30, 30, 36, 36, 41, 41, 56, 56, 63, 63, 67, 67, 75, 75, 83, 83, 89, 89, 104, 104, 130, 130, 159, 159, 167, 167, 199, 199, 282, 282], "q = (1/2, 1/2, 1/2)": [31, 31, 37, 37, 50, 50, 58, 58, 61, 61, 69, 69, 73, 73, 81, 81, 93, 93, 101, 101, 135, 135, 160, 160, 168, 168, 199, 199, 284, 284]}, "dispersion_cm-1": {"(ζ, 0, 0)": {"ζ = 0": [0, 0, 0, 33, 47, 55, 56, 58, 66, 67, 68, 70, 73, 77, 80, 90, 91, 97, 103, 108, 137, 142, 145, 152, 163, 180, 188, 209, 275, 292], "ζ = 1/2*": [24, 26, 35, 36, 42, 50, 55, 66, 66, 66, 68, 73, 75, 80, 82, 85, 91, 97, 102, 105, 141, 141, 146, 154, 162, 181, 190, 209, 277, 293], "ζ = 1": [25, 27, 33, 38, 39, 43, 51, 55, 65, 68, 70, 71, 72, 77, 86, 87, 89, 94, 103, 106, 133, 139, 145, 155, 162, 180, 188, 210, 281, 292]}, "(0, ζ, 0)": {"ζ = 0": [0, 0, 0, 33, 47, 53, 56, 58, 66, 67, 70, 71, 72, 77, 80, 87, 90, 92, 97, 120, 129, 137, 145, 152, 163, 180, 188, 209, 282, 292], "ζ = 1/2*": [17, 17, 27, 33, 45, 45, 53, 59, 66, 69, 70, 70, 71, 75, 84, 87, 88, 92, 102, 113, 131, 138, 145, 154, 163, 180, 188, 209, 281, 292], "ζ = 1": [25, 27, 33, 38, 39, 43, 51, 55, 65, 68, 70, 71, 72, 77, 86, 87, 89, 94, 103, 106, 133, 139, 145, 155, 162, 180, 188, 210, 281, 292]}, "(0, 0, ζ)": {"ζ = 0": [0, 0, 0, 33, 47, 53, 57, 58, 67, 68, 68, 70, 72, 77, 87, 87, 90, 91, 97, 108, 129, 137, 145, 152, 163, 180, 188, 210, 275, 292], "ζ = 1/4*": [16, 23, 31, 35, 47, 50, 55, 59, 61, 61, 71, 74, 74, 74, 82, 86, 87, 89, 98, 106, 130, 137, 153, 155, 162, 176, 191, 206, 277, 289], "ζ = 1/2": [27, 27, 44, 44, 47, 47, 54, 54, 65, 65, 67, 67, 75, 75, 78, 78, 87, 87, 101, 101, 134, 134, 160, 160, 166, 166, 198, 198, 284, 284]}}, "density_of_states": {"bin_width_cm-1": 20, "percent_of_modes": [1, 12, 14, 20, 14, 6, 6, 6, 7, 4, 3, 0, 0, 2, 5]}, "mean_frequency_cm-1": 106, "mean_frequency_by_element_cm-1": {"Rb": 73, "Pt": 86, "As": 150}, "debye_temperature_of_the_mean_frequency_K": 204, "widest_gap_cm-1": 65, "branch_groups": [{"branches": 20, "range_cm-1": [0, 120], "kinetic_energy_percent": {"Rb": 59, "Pt": 23, "As": 18}}, {"branches": 8, "range_cm-1": [128, 210], "kinetic_energy_percent": {"As": 83, "Pt": 15}}, {"branches": 2, "range_cm-1": [275, 293], "kinetic_energy_percent": {"As": 92}}], "zero_point_energy_meV_per_atom": 19.8, "vibrational_free_energy_meV_per_atom": {"50 K": 18, "100 K": 9, "200 K": -22, "298 K": -66, "600 K": -243, "1000 K": -537}, "vibrational_entropy_J_per_K_mol_atoms": {"50 K": 10.3, "100 K": 22.2, "200 K": 37.5, "298 K": 47.0, "600 K": 64.1, "1000 K": 76.8}, "isochoric_heat_capacity_J_per_K_mol_atoms": {"50 K": 13.8, "100 K": 20.1, "200 K": 23.4, "298 K": 24.2, "600 K": 24.8, "1000 K": 24.9}, "isochoric_specific_heat_at_298_K_J_per_g_K": 0.235, "mean_on_site_force_constant_N_per_m": {"Rb": 29, "Pt": 135, "As": 124}, "rms_displacement_along_one_axis_at_298_K_Å": {"Rb": 0.16, "Pt": 0.142, "As": 0.138}, "rms_displacement_along_one_axis_at_0_K_Å": {"Rb": 0.055, "Pt": 0.041, "As": 0.048}, "rms_displacement_by_axis_at_298_K_Å": {"Rb": {"a": 0.16, "b": 0.16, "c": 0.159}, "Pt": {"a": 0.185, "b": 0.117, "c": 0.114}, "As": {"a": 0.136, "b": 0.143, "c": 0.134}}}, "structure": {"cell": {"a": 6.592, "b": 14.595, "c": 6.214}, "sites": [["Rb", "4c", 0, 0.2048, 0.25], ["Rb", "4c", 0, 0.5848, 0.25], ["Pt", "4a", 0, 0, 0], ["As", "8g", 0.1837, 0.8937, 0.25]], "relaxed_in": "r²SCAN+rVV10", "starting_structure": "a calculated one from the Materials Project"}, "ground_state": {"method": "r²SCAN+rVV10", "program": "dft", "energy_above_hull_meV_per_atom": 0, "magnetic_order": "none"}, "notes_on_the_results": {"notes": ["The optical frequencies at Γ are without the shift of the longitudinal modes, which takes none above the highest.", "The zone's boundary is listed only where a wave doubles the cell. The softest mode there has 46% of its kinetic energy on Pt, 31% on As and 23% on Rb, and moves the atoms mostly along c.", "The remaining notes are on the crystal's structure and ground state.", "An estimate puts this formula's other structure higher. It rests on a stored DFT result in the DFT code's r²SCAN, shifted by a fit to the scale of the DFT code's r²SCAN+rVV10. Only the shift depends on a structure that a learned potential relaxed.", "At its size, the gap in r²SCAN+rVV10 is typically 20 to 40% too narrow, by our tests, and can be under half the real one."]}, "run_times": {"this_property": ["r²SCAN+rVV10 single point, 48 runs: from 12 s (10 atoms, 256 k-points) to 60 s (20 atoms, 128 k-points) on 16 vCPUs (AMD EPYC), summing to 35 min.", "r²SCAN DFPT permittivity and Born charges with their ground state (10 atoms, 128 k-points, 648-point k-mesh for the density and further k-points of its own for the field's response): 2.1 min on 16 vCPUs (AMD EPYC).", "phonopy, phonon spectrum and thermal properties from given force constants (10 atoms): 3 s on 4 vCPUs (AMD EPYC).", "phonopy, phonon density of states from given force constants (10 atoms): 2 s on 4 vCPUs (AMD EPYC).", "phonopy, phonon dispersion from given force constants (10 atoms): 2 s on 4 vCPUs (AMD EPYC).", "Together these used 9.9 vCPU-hours."]}}